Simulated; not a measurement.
{"material": "amorphous SiO₂/largely crystalline HfO₂ with an oxide layer of 50% Be and 50% Zr", "family": "dipole layers between amorphous silica and largely crystalline hafnia", "design": {"dopant": "Zr", "codopant": "Be", "share": 50}, "added_cations_1e14_per_cm2": {"Be": 3.63, "Zr": 3.63}, "method": "Learned potentials made this structure. NEP89 quenched the two films, and PET-MAD relaxed them, and then, with every mass set to 25 u, melted the middle of the stack at 5000 K, held it at 3200 K for 4.5 ps, cooled it to 1400 K in 9 ps and then to 100 K, and relaxed it. r²SCAN at 500 eV (PAW, Γ point, dipole correction) then relaxed it for up to 12 steps, towards 0.12 eV/Å. Atoms tagged 0 stayed where the potentials put them, and those tagged 2 moved as one body. The undoped stacks' and crystalline oxides' values were calculated beforehand in the DFT code, with the same PAW files. A threshold shift is the vacuum step of a blank, which is the same stack with a layer of HfO₂, less this stack's.", "check_against_measurements": "This method missed its check: for six elements, differences between mean shifts were 0.32 V off, where 0.25 was allowed and predicting no change gives 0.44. That supports a large change's direction, and not its size. The other quantities are unchecked. No measured shift was compared for Be. No measured shift was compared for Zr.", "limits": "There is no silicon channel, gate metal or fixed charge, and the layer was put at the interface by hand. The potentials have no explicit long-range electrostatics. PET-MAD's energies favour large dipoles more than r²SCAN's do, so it probably exaggerates differences between layers. The slab's free faces can set its gap. The melt's height is fixed by an assumed volume for each oxide, which the added thickness mostly repeats.", "note": "This is one small glass. Its step scatters from glass to glass by 0.6 to 1.2 V, depending on the layer, so only the mean of many is a prediction. A state's shares are as the DFT code divides it among the atoms, and another division would give other shares.", "zero_of_the_shifts": "The blank only adds HfO₂ to HfO₂, which should shift nothing, yet its vacuum step lies 0.26 ± 0.05 V from that of the stack with no layer, for an unknown cause. So the zero of these shifts is unsure by about that much, and those from the blank were mostly more negative than the measured ones.", "threshold_shift_of_all_cells_V": {"mean": 0.034, "standard_error": 0.067, "cells": 128, "mean_from_the_stack_with_no_layer": 0.299}, "r2SCAN": {"vacuum_step_hafnia_less_silica_eV": -1.883, "slab_gap_eV": 4.197, "highest_filled_state_shares": {"Si": 0.0, "O": 0.94, "Hf": 0.03, "Zr": 0.01, "Be": 0.02}, "lowest_empty_state_shares": {"Si": 0.0, "O": 0.4, "Hf": 0.59, "Zr": 0.01, "Be": 0.0}, "threshold_shift_V": -0.034, "largest_force_left_eV_per_angstrom": 0.09, "dopants": {"Be": {"effective_coordination_number": 3.34, "oxygen_bond_angstrom": 1.594, "share_of_its_oxygens_on_Si": 0.0, "share_of_its_oxygens_on_Hf": 0.92}, "Zr": {"effective_coordination_number": 4.85, "oxygen_bond_angstrom": 2.077, "share_of_its_oxygens_on_Si": 0.21, "share_of_its_oxygens_on_Hf": 0.74}}, "Si_O_Si_bridges": 45, "oxygens_on_one_Si": 6, "O_O_bonds": 0}, "structure_from_the_learned_potentials": {"cell_angstrom": [10.5, 10.5, 28.0], "elements": "Si Si O O Si O Si O O O O O Si O O O Si O O O O Si O O Si O O O O O Si O O O O O O Si O O Si O O O Si O O O O O O Si O Si O O O Si O Si Si O Si Si Si Si Si O Si O Si O O O O Hf O Hf O O Hf O O Hf Hf Hf O Hf Hf O Hf O O O O O O O O Hf Hf O O O Hf Hf O Hf O O O O O Hf O O Hf Hf O O O Hf O O O O O Hf O O O Hf Hf O O O O Hf Hf Hf O O O O Zr O O O O Zr Be Be O Be O O Zr O Zr O Be O O O", "tags": "11101100101010010100111100111001100011101110011100100000011110100000011022212222111112112111122221212221221222112112221111211121112221221121212111111111111111111111", "positions_angstrom": [[9.942, 7.385, 11.417], [0.687, 4.475, 11.326], [9.428, 7.596, 9.882], [8.092, 8.083, 7.569], [0.216, 2.819, 8.856], [0.285, 8.683, 11.82], [3.524, 4.917, 7.594], [3.116, 3.634, 6.65], [2.409, 9.238, 10.518], [4.098, 6.416, 5.103], [4.322, 3.316, 11.255], [0.769, 2.7, 5.674], [1.571, 9.646, 11.872], [2.774, 8.664, 6.073], [2.64, 6.227, 7.236], [7.659, 1.398, 9.504], [5.498, 5.743, 5.735], [0.54, 4.131, 9.747], [1.29, 6.825, 5.147], [4.812, 10.078, 5.667], [5.028, 9.095, 9.814], [4.469, 4.699, 10.404], [0.313, 6.031, 11.426], [3.697, 0.795, 10.604], [6.309, 0.128, 5.861], [5.06, 5.32, 7.241], [4.168, 6.042, 11.227], [2.028, 4.306, 12.202], [3.43, 4.615, 9.165], [6.863, 2.955, 7.304], [2.055, 2.389, 6.63], [5.219, 2.082, 9.096], [2.25, 9.557, 13.334], [10.346, 6.828, 7.488], [1.585, 2.335, 8.188], [8.13, 5.674, 8.582], [0.948, 0.67, 11.883], [7.461, 0.724, 10.973], [6.1, 1.39, 11.562], [6.619, 6.899, 5.679], [10.213, 1.576, 11.421], [10.218, 1.642, 9.821], [6.767, 7.142, 10.217], [3.594, 10.123, 8.102], [2.75, 7.057, 5.842], [8.233, 5.086, 11.209], [5.996, 4.678, 9.853], [7.325, 9.618, 10.952], [6.418, 1.572, 5.102], [9.166, 7.465, 5.247], [8.752, 1.054, 11.909], [3.431, 10.082, 6.496], [10.021, 4.987, 5.736], [7.791, 7.989, 5.962], [2.642, 0.963, 6.132], [6.151, 4.342, 5.128], [6.517, 0.387, 7.446], [6.155, 8.505, 10.798], [8.9, 2.075, 17.017], [3.653, 9.925, 9.716], [4.84, 1.918, 10.67], [9.66, 3.036, 7.657], [7.293, 5.613, 9.996], [9.029, 7.041, 8.408], [10.364, 6.546, 5.877], [6.956, 3.012, 5.671], [6.589, 1.735, 8.331], [8.534, 3.008, 5.275], [9.867, 3.431, 6.082], [10.446, 3.075, 12.041], [4.894, 6.696, 12.537], [7.341, 9.453, 5.408], [5.867, 7.341, 22.892], [8.26, 9.09, 20.885], [3.06, 0.34, 22.84], [4.035, 5.882, 15.503], [5.538, 2.091, 21.081], [9.676, 0.337, 21.37], [5.867, 0.341, 22.892], [3.01, 9.092, 20.883], [0.674, 7.414, 17.094], [1.158, 1.81, 17.994], [1.696, 4.172, 18.565], [2.872, 2.339, 18.781], [0.094, 3.443, 17.571], [7.011, 9.09, 22.47], [5.528, 6.974, 16.377], [8.124, 1.781, 18.829], [4.425, 7.341, 21.366], [4.336, 4.8, 17.273], [3.139, 8.961, 18.64], [0.226, 3.325, 15.598], [1.932, 9.342, 17.013], [5.538, 5.59, 21.08], [3.009, 2.092, 20.883], [0.618, 0.337, 22.896], [3.009, 5.594, 20.883], [3.909, 2.099, 16.926], [8.308, 3.842, 22.844], [8.443, 5.773, 18.665], [1.763, 5.588, 22.47], [5.867, 3.842, 22.894], [0.288, 9.089, 21.082], [4.821, 9.175, 17.463], [7.012, 5.59, 22.471], [1.763, 2.088, 22.47], [10.072, 5.627, 17.397], [7.012, 2.09, 22.471], [0.617, 3.839, 22.898], [3.058, 3.84, 22.839], [4.368, 7.312, 19.088], [6.313, 1.595, 15.904], [8.259, 2.092, 20.886], [1.471, 3.501, 13.934], [9.298, 8.536, 16.932], [3.059, 7.341, 22.842], [9.675, 7.338, 21.371], [4.426, 3.842, 21.366], [3.923, 0.466, 19.095], [9.183, 3.739, 19.128], [10.095, 0.289, 14.873], [3.095, 5.626, 18.66], [0.287, 5.588, 21.084], [7.683, 9.907, 14.818], [1.792, 7.419, 18.834], [9.584, 7.377, 19.28], [0.287, 2.089, 21.086], [5.402, 0.592, 17.46], [4.079, 3.858, 19.391], [2.407, 6.362, 16.649], [0.619, 7.338, 22.895], [1.764, 9.087, 22.47], [9.675, 3.838, 21.371], [5.845, 4.792, 15.164], [8.308, 7.341, 22.845], [8.308, 0.339, 22.843], [6.254, 2.35, 18.425], [8.44, 8.987, 18.695], [4.427, 0.342, 21.368], [8.284, 1.312, 15.209], [5.538, 9.091, 21.08], [9.416, 0.268, 19.296], [8.259, 5.592, 20.886], [7.264, 4.993, 17.251], [8.915, 8.396, 14.813], [8.88, 7.334, 12.694], [3.057, 3.966, 15.024], [3.858, 6.739, 13.748], [6.217, 5.809, 12.808], [5.845, 3.606, 16.755], [3.14, 2.48, 15.605], [5.611, 7.691, 17.774], [5.419, 8.204, 12.205], [6.728, 6.025, 15.921], [8.26, 3.176, 14.385], [7.939, 6.612, 15.036], [8.105, 5.43, 13.211], [10.166, 4.869, 13.817], [1.412, 10.11, 15.069], [0.472, 8.146, 15.117], [9.559, 3.867, 14.766], [7.123, 10.485, 18.241], [7.081, 7.47, 18.485], [2.182, 1.633, 14.741]]}, "structure_after_r2SCAN": {"cell_angstrom": [10.5, 10.5, 28.0], "elements": "Si Si O O Si O Si O O O O O Si O O O Si O O O O Si O O Si O O O O O Si O O O O O O Si O O Si O O O Si O O O O O O Si O Si O O O Si O Si Si O Si Si Si Si Si O Si O Si O O O O Hf O Hf O O Hf O O Hf Hf Hf O Hf Hf O Hf O O O O O O O O Hf Hf O O O Hf Hf O Hf O O O O O Hf O O Hf Hf O O O Hf O O O O O Hf O O O Hf Hf O O O O Hf Hf Hf O O O O Zr O O O O Zr Be Be O Be O O Zr O Zr O Be O O O", "tags": "11101100101010010100111100111001100011101110011100100000011110100000011022212222111112112111122221212221221222112112221111211121112221221121212111111111111111111111", "positions_angstrom": [[9.885, 7.326, 11.43], [0.621, 4.427, 11.329], [9.406, 7.578, 9.892], [8.092, 8.083, 7.569], [0.206, 2.785, 8.85], [0.209, 8.636, 11.845], [3.524, 4.917, 7.594], [3.116, 3.634, 6.65], [2.331, 9.216, 10.481], [4.098, 6.416, 5.103], [4.302, 3.291, 11.247], [0.769, 2.7, 5.674], [1.511, 9.578, 11.855], [2.774, 8.664, 6.073], [2.64, 6.227, 7.236], [7.651, 1.391, 9.508], [5.498, 5.743, 5.735], [0.487, 4.094, 9.753], [1.29, 6.825, 5.147], [4.812, 10.078, 5.667], [4.95, 9.01, 9.819], [4.438, 4.667, 10.381], [0.271, 5.986, 11.434], [3.684, 0.75, 10.608], [6.309, 0.128, 5.861], [5.06, 5.32, 7.241], [4.105, 6.02, 11.177], [1.963, 4.226, 12.196], [3.397, 4.572, 9.149], [6.863, 2.955, 7.304], [2.055, 2.389, 6.63], [5.211, 2.055, 9.097], [2.2, 9.453, 13.307], [10.346, 6.828, 7.488], [1.585, 2.335, 8.188], [8.13, 5.674, 8.582], [0.905, 0.61, 11.882], [7.418, 0.688, 10.954], [6.078, 1.374, 11.561], [6.619, 6.899, 5.679], [10.175, 1.503, 11.383], [10.215, 1.578, 9.788], [6.74, 7.11, 10.218], [3.594, 10.123, 8.102], [2.75, 7.057, 5.842], [8.191, 5.016, 11.179], [5.962, 4.658, 9.822], [7.251, 9.589, 10.922], [6.418, 1.572, 5.102], [9.166, 7.465, 5.247], [8.721, 0.979, 11.889], [3.431, 10.082, 6.496], [10.021, 4.987, 5.736], [7.791, 7.989, 5.962], [2.642, 0.963, 6.132], [6.151, 4.342, 5.128], [6.517, 0.387, 7.446], [6.098, 8.457, 10.796], [8.764, 1.917, 16.93], [3.606, 9.886, 9.71], [4.813, 1.888, 10.663], [9.66, 3.036, 7.657], [7.264, 5.586, 9.972], [9.029, 7.041, 8.408], [10.364, 6.546, 5.877], [6.956, 3.012, 5.671], [6.589, 1.735, 8.331], [8.534, 3.008, 5.275], [9.867, 3.431, 6.082], [10.385, 2.999, 12.005], [4.829, 6.64, 12.5], [7.341, 9.453, 5.408], [5.736, 7.154, 22.8], [8.129, 8.903, 20.793], [2.929, 0.153, 22.748], [3.932, 5.716, 15.416], [5.408, 1.904, 20.989], [9.546, 0.15, 21.278], [5.736, 0.154, 22.8], [2.879, 8.905, 20.791], [0.561, 7.229, 17.005], [1.042, 1.626, 17.884], [1.58, 3.982, 18.471], [2.753, 2.155, 18.687], [-0.03, 3.257, 17.49], [6.88, 8.903, 22.378], [5.408, 6.79, 16.314], [7.992, 1.595, 18.738], [4.294, 7.154, 21.274], [4.213, 4.62, 17.183], [3.03, 8.781, 18.546], [0.109, 3.161, 15.523], [1.834, 9.183, 16.941], [5.408, 5.403, 20.988], [2.878, 1.905, 20.791], [0.487, 0.15, 22.804], [2.878, 5.407, 20.791], [3.802, 1.929, 16.83], [8.177, 3.654, 22.752], [8.322, 5.592, 18.576], [1.632, 5.401, 22.378], [5.736, 3.655, 22.802], [0.157, 8.902, 20.99], [4.722, 8.987, 17.395], [6.881, 5.403, 22.379], [1.632, 1.901, 22.378], [9.949, 5.447, 17.311], [6.881, 1.902, 22.379], [0.486, 3.652, 22.806], [2.927, 3.653, 22.746], [4.254, 7.116, 19.001], [6.206, 1.438, 15.807], [8.128, 1.905, 20.794], [1.373, 3.352, 13.879], [9.181, 8.354, 16.858], [2.928, 7.154, 22.75], [9.544, 7.151, 21.279], [4.295, 3.654, 21.274], [3.814, 0.285, 19.0], [9.065, 3.549, 19.05], [9.992, 0.167, 14.824], [2.975, 5.436, 18.563], [0.156, 5.401, 20.992], [7.578, 9.77, 14.734], [1.682, 7.234, 18.736], [9.462, 7.196, 19.193], [0.156, 1.902, 20.993], [5.292, 0.411, 17.353], [3.962, 3.67, 19.298], [2.28, 6.177, 16.545], [0.488, 7.151, 22.803], [1.633, 8.9, 22.377], [9.544, 3.651, 21.279], [5.75, 4.623, 15.078], [8.178, 7.154, 22.753], [8.178, 0.152, 22.751], [6.125, 2.156, 18.328], [8.318, 8.808, 18.603], [4.296, 0.155, 21.275], [8.182, 1.17, 15.103], [5.407, 8.904, 20.988], [9.29, 0.086, 19.206], [8.128, 5.406, 20.793], [7.136, 4.809, 17.184], [8.803, 8.249, 14.737], [8.802, 7.232, 12.681], [2.974, 3.799, 14.952], [3.782, 6.647, 13.703], [6.132, 5.725, 12.756], [5.722, 3.42, 16.659], [3.039, 2.314, 15.516], [5.491, 7.495, 17.71], [5.378, 8.149, 12.212], [6.612, 5.846, 15.862], [8.163, 3.062, 14.295], [7.828, 6.46, 14.99], [7.996, 5.277, 13.186], [10.069, 4.757, 13.773], [1.303, 9.963, 15.026], [0.365, 8.005, 15.052], [9.466, 3.735, 14.691], [7.009, 10.304, 18.137], [6.96, 7.287, 18.413], [2.069, 1.485, 14.672]]}, "run_times": ["melt and quench of 2 cells with the learned potential PET-MAD, 64 runs (164 atoms): 2,131 to 5,766 s each on 4 vCPUs (AMD EPYC, Intel Xeon).", "r²SCAN relaxation, 128 runs (164 atoms): 101 to 643 s each on 16 vCPUs (AMD EPYC, Intel Xeon).", "HSE06 single point, 4 runs (164 atoms): 531 to 794 s each on 16 vCPUs (AMD EPYC, Intel Xeon)."]}